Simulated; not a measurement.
{"formula": "Al2CTe", "space_group": "I-42d", "property": "Seebeck coefficient against doping and temperature", "of": {"carriers": "holes"}, "method": {"name": "Boltzmann equation at a constant relaxation time, on HSE06's bands with spin–orbit coupling, as our own script fitted them to its levels and r²SCAN's", "program": "The DFT code and BoltzTraP2 26.3.1", "known_error": "In our tests on 16 doped crystals with gaps under 1 eV in r²SCAN, it missed 66 measured coefficients by 20 μV/K in the median, and nine in ten by under 70."}, "notes": ["BoltzTraP2 interpolated the bands from 226 k-points that symmetry leaves distinct, and misses further points near the edges by about 1 meV.", "Each mass is that of one parabolic band with as many holes and the same conductivity or Seebeck coefficient.", "The values without an axis are for grains of all orientations side by side.", "While one sign of carrier conducts, the coefficient depends on how the relaxation time changes with energy, and not on its length. The second set of values has scattering in proportion to the density of states, which in doped crystals missed measurements by more, nearly always falling short, and sometimes had the wrong sign.", "Doping only moves the Fermi level in the static crystal's bands, which is crude at 10²¹ per cm³. Phonon drag and polarons are left out, and whether the crystal can be so doped or so heated isn't calculated.", "The remaining notes are on the crystal's structure and ground state.", "With spin–orbit coupling a gap in r²SCAN is usually too narrow, so it needn't be nearer the real one than the gap without."], "caution": "Some of these results are doubtful; see the notes after them.", "values": {"net_doping_per_cm3": [1e+18, 1e+19, 1e+20, 1e+21], "seebeck_coefficient_microvolt_per_K": {"300 K": [545, 355, 201, 83], "600 K": [696, 498, 308, 138], "900 K": [751, 557, 360, 174]}, "seebeck_coefficient_with_scattering_by_density_of_states_microvolt_per_K": {"300 K": [390, 204, 85, 53], "600 K": [560, 365, 193, 89], "900 K": [596, 456, 268, 119]}, "seebeck_coefficient_by_axis_microvolt_per_K": {"a": {"300 K": [560, 368, 205, 82], "600 K": [698, 500, 308, 137], "900 K": [749, 556, 359, 172]}, "c": {"300 K": [524, 336, 196, 84], "600 K": [692, 495, 306, 139], "900 K": [754, 558, 362, 177]}}, "conductivity_over_relaxation_time_1e18_per_ohm_m_s": {"300 K": [0.031, 0.3, 2.8, 28], "600 K": [0.028, 0.28, 2.8, 27], "900 K": [0.027, 0.27, 2.6, 25]}, "conductivity_over_relaxation_time_by_axis_1e18_per_ohm_m_s": {"a": {"300 K": [0.027, 0.27, 2.7, 26], "600 K": [0.026, 0.26, 2.6, 26], "900 K": [0.025, 0.25, 2.5, 24]}, "c": {"300 K": [0.038, 0.36, 3.1, 31], "600 K": [0.032, 0.31, 3.1, 30], "900 K": [0.03, 0.3, 2.9, 28]}}, "undoped_seebeck_coefficient_microvolt_per_K": {"900 K": -364}, "undoped_seebeck_coefficient_with_scattering_by_density_of_states_microvolt_per_K": {"900 K": -719}, "undoped_seebeck_coefficient_by_axis_microvolt_per_K": {"a": {"900 K": -440}, "c": {"900 K": -126}}, "undoped_conductivity_over_relaxation_time_1e18_per_ohm_m_s": {"900 K": 0.0028}, "undoped_conductivity_over_relaxation_time_by_axis_1e18_per_ohm_m_s": {"a": {"900 K": 0.0032}, "c": {"900 K": 0.002}}, "undoped_carriers_of_each_sign_per_cm3": {"900 K": 2.5e+16}, "fermi_level_below_the_valence_band_top_eV": {"300 K": [-0.08, -0.02, 0.06, 0.18], "600 K": [-0.25, -0.13, 0.0, 0.17], "900 K": [-0.44, -0.27, -0.08, 0.13]}, "conductivity_mass_in_electron_masses": {"300 K": [0.92, 0.93, 1.0, 1.0], "600 K": [1.0, 1.0, 1.0, 1.0], "900 K": [1.1, 1.1, 1.1, 1.1]}, "seebeck_mass_in_electron_masses": {"300 K": [1.5, 1.6, 2.1, 2.9], "600 K": [2.4, 2.4, 2.5, 2.7], "900 K": [2.5, 2.5, 2.5, 2.5]}, "highest_power_factor_over_relaxation_time_1e10_W_per_m_K2_s": {"300 K": 20, "600 K": 51, "900 K": 77}, "doping_at_that_power_factor_per_cm3": {"300 K": 7e+20, "600 K": 9e+20, "900 K": 1e+21}, "seebeck_coefficient_at_that_power_factor_microvolt_per_K": {"300 K": 100, "600 K": 143, "900 K": 174}, "gap_of_these_bands_eV": 1.26}, "structure": {"cell": {"a": 5.453, "c": 10.042}, "sites": [["Al", "8d", 0.1352, 0.25, 0.125], ["C", "4a", 0, 0, 0], ["Te", "4b", 0, 0, 0.5]], "relaxed_in": "r²SCAN", "starting_structure": "a calculated one from the Alexandria database"}, "ground_state": {"method": "r²SCAN", "program": "dft", "energy_above_hull_meV_per_atom": 103, "magnetic_order": "none"}, "notes_on_the_results": {"notes": ["The bands are r²SCAN's, corrected by a fit to HSE06's own levels at 44 k-points. Near the edges the fit misses a point that is left out of it by about 1 meV, on average.", "The bands have a gap of 1.26 eV, against a gap of 0.97 eV in r²SCAN with spin–orbit coupling.", "Within 0.3 eV of their top, the valence bands have maxima at Γ (one valley) and at Γ (one valley, 0.07 eV lower).", "At 900 K and light doping, the undoped crystal's own electrons and holes shrink the second set's values, which then hang on the gap.", "The undoped values hang on the gap, and the coefficient above all on the assumption that electrons and holes have the same relaxation time. At 900 K they hold only for a perfect crystal, since a real one's defects can outnumber so few carriers. At 300 and 600 K the gap is too wide for the sums to give them.", "The highest power factor is sought among the dopings of 10¹⁷ to 10²¹ per cm³ that give the coefficient the carriers' own sign, and leave the Fermi level within 0.5 eV of the gap. At 900 K it is still rising at one of those limits.", "The remaining notes are on the crystal's structure and ground state.", "Without spin–orbit coupling, a narrow gap in r²SCAN of a compound of Sb, Te, Hg or Tl can be too wide as well as too narrow."]}, "run_times": {"this_property": ["r²SCAN+SOC single point with band energies, 3 runs (8 atoms, 75 k-points): from 8 s (bands at 30 k-points) to 19 s (bands at 127 k-points) on 16 vCPUs (AMD EPYC), summing to 41 s.", "r²SCAN+SOC single point with band energies, 2 runs (8 atoms, 75 k-points, bands at 12 k-points): 13 to 16 s each on 4 vCPUs (AMD EPYC).", "Gaussian-process model of a hybrid's correction to the bands, 3 runs: 1 s each on 4 vCPUs (AMD EPYC), summing to 3 s.", "HSE06+SOC single point with band energies, 2 runs (8 atoms, 75 k-points, light settings): 45 s (bands at 14 k-points) and 78 s (bands at 18 k-points) on 16 vCPUs (AMD EPYC).", "BoltzTraP2, band interpolation and Boltzmann transport (8 atoms, 10 bands, 226 irreducible k-points): 4 s on 4 vCPUs (AMD EPYC).", "BoltzTraP2, band interpolation and search for valleys (8 atoms, 10 bands, 226 irreducible k-points): 3 s on 4 vCPUs (AMD EPYC).", "Together these used 46 vCPU-minutes."]}}